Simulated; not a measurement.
{"formula": "MgZnS2", "space_group": "Pmn2_1", "property": "spontaneous polarisation and its reversal", "method": {"name": "r²SCAN, by the Berry phase along a path from a relaxed non-polar structure, at 0 K", "program": "The DFT code, with our own scripts for that structure, the path, the branch and the barrier", "known_error": "In our tests on 22 ferroelectric phases, the polarisation at 0 K was typically 28% from the one measured at finite temperature and usually too high, by half or more in all five with barriers under 5 meV per atom. At worst it was 6.6 times the measured one in SrBi₂Ta₂O₉ and 3.5 times in Sn₂P₂S₆, or 1.9 and 2.3 times other published values, which we took up only after seeing those misses. No measurement tests the barrier or the field."}, "notes": ["The polarisation is the change from the reference, a non-polar structure halfway to the reversed crystal, on the one branch that the Berry phase follows over 7 points of a path from there to the crystal, which are interpolated and not relaxed. It is the charge that this route carries, and one that moves other atoms, or turns whole molecules, can give another size or the opposite sign.", "The reference was relaxed with its symmetry held, and is given with its own axes, origin and order of sites.", "The shifts of the crystal's sites run from the reference to the crystal, and are measured from the mean of the S atoms.", "The reference is the top of the path. Another route could be easier.", "The ideal field comes from the path's steepest slope of the energy against the polarisation, with the whole crystal turning over at once. Real crystals switch at far lower fields, by moving the walls between domains, if they don't break down first.", "Of four far references that were found, DFT was given only the two that a learned potential, PET-OMat, chose after relaxing each itself. No value here is the potential's.", "References were sought only in the crystal's primitive cell. An antipolar order that needs a larger cell wasn't tried, and could lie far lower, even below the crystal.", "The remaining notes are on the crystal's structure and ground state.", "The gap in r²SCAN is typically 20 to 30% too narrow, by our tests."], "caution": "Some of these results are doubtful; see the notes after them.", "structure": {"cell": {"a": 3.906, "b": 6.812, "c": 6.344}, "sites": [["Mg", "2a", 0, 0.0871, 0], ["Zn", "2a", 0, 0.4197, 0.4992], ["S", "2a", 0, 0.0943, 0.6158], ["S", "2a", 0, 0.427, 0.1282]], "relaxed_in": "r²SCAN", "starting_structure": "a calculated one from the Alexandria database"}, "values": {"spontaneous_polarisation_μC_per_cm2": 58.8, "switching_barrier_upper_bound_meV_per_atom": 108, "polar_well_depth_upper_bound_meV_per_atom": 108, "ideal_switching_field_upper_bound_MV_per_cm": 27.5, "its_components_along_the_axes_μC_per_cm2": {"c": -58.8}, "quanta_between_branches_μC_per_cm2": {"c": 60.2}, "shifts_along_the_polarisation_Å": {"Mg": 0.77, "Zn": 0.78, "S1": 0.04, "S2": -0.04}, "reference_band_gap_eV": 1.79, "reference_energy_above_the_crystal_meV_per_atom": 108, "reference_structure": {"space_group": "Pmmn", "origin_choice": 2, "cell": {"a": 4.1, "b": 5.457, "c": 7.22}, "sites": [["Mg", "2a", 0.25, 0.25, 0.0885], ["Zn", "2b", 0.25, 0.75, 0.4176], ["S", "2a", 0.25, 0.25, 0.4277], ["S", "2b", 0.25, 0.75, 0.0947]]}}, "ground_state": {"method": "r²SCAN", "program": "dft", "energy_above_hull_meV_per_atom": 26, "magnetic_order": "none"}, "notes_on_the_results": {"notes": ["The path has a gap at every point that was calculated.", "The search went on to far references, which take a large shear, or a shift of over 1.2 Å for some atom or 0.56 Å as a root mean square. Their paths' values are printed only for comparison, since a real crystal may well not switch by so long a route.", "A far one, in space group Pnnm, lies 166 meV per atom above the crystal. Its unrelaxed path's barrier is 189 meV per atom, and it carries 61.6 μC/cm².", "A far one, in space group P4/mmm, lies 140 meV per atom above the crystal. Its unrelaxed path's barrier is 204 meV per atom, and it carries 58.8 μC/cm²."]}, "run_times": {"this_property": ["r²SCAN relaxation, 6 runs (8 atoms): from 7 s (72 k-points, 4 steps) to 15 s (54 k-points, 11 steps) on 4 vCPUs (Intel Xeon), summing to 61 s.", "r²SCAN single point, 4 runs: from 6 s (8 atoms, 250 k-points) to 8 s (8 atoms, 240 k-points) on 4 vCPUs (Intel Xeon), summing to 27 s.", "r²SCAN single point with band energies, 6 runs: from 4 s (8 atoms, 60 k-points, bands at 5 k-points) to 8 s (8 atoms, 60 k-points, bands at 102 k-points) on 4 vCPUs (Intel Xeon), summing to 35 s.", "r²SCAN single point with Berry-phase polarisation, 27 runs (8 atoms): from 8 s (112 k-points) to 21 s (567 k-points) on 4 vCPUs (Intel Xeon), summing to 6.4 min.", "The learned potential PET-OMat, screening of polarisation-switching paths (8 atoms, 4 paths): 15 s on 4 vCPUs (Intel Xeon).", "Together these used 35 vCPU-minutes."]}}